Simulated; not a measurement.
{"formula": "ZrSiP2", "space_group": "Pm", "property": "orbital make-up of the electronic states", "method": {"name": "r²SCAN, with Löwdin's projections of the states", "program": "our DFT code", "known_error": "In our tests on 61 crystals, our DFT code and VASP agreed within 0.05 eV on a centre and 1 point on a share nine times in ten, but another choice of orbitals often changes a share by 10 to 60% of itself, and typically moves a centre by 0.1 eV, or by 0.3 for an early metal's d and 0.7 for a metal's p."}, "notes": ["Our DFT code projects the states on free atoms' orbitals, made orthogonal by Löwdin's method, and our own script averages over energy, so counts and shares are approximate.", "A shell's centre is the mean energy of the middle 80% of its filled states, over all its element's atoms, and its marks are the means around their 10% and 90% points. Its count includes its share of the bonds, so a formally empty shell has one too.", "Energies are from the Fermi level, and states are counted down to −17 eV. A shell may have gaps between its marks, so its centre is a mean and needn't be a level. Weight in a distant band can pull a mark far out, and the centre too.", "Densities of states are of both spins, and are converged to about 5%, except beside narrow peaks and in dips. Those at the Fermi level are averaged over about 0.1 eV, so beside a steep edge they take in its tail.", "The rest of the states lies in shells that aren't named, such as most elements' outer s, or in no orbital, as between the atoms. Most metals' empty p shells aren't projected on, so their neighbours' counts and shares take in part of that weight."], "caution": "The crystal's structure or ground state is in some doubt; see the notes after the results.", "structure": {"cell": {"a": 3.719, "b": 3.637, "c": 5.347, "beta": 110.03}, "sites": [["Zr", "1a", 0, 0, 0], ["Si", "1b", 0.3466, 0.5, 0.4138], ["P", "1a", 0.7317, 0, 0.4144], ["P", "1b", 0.4218, 0.5, 0.8438]], "relaxed_in": "r²SCAN", "starting_structure": "a calculated one from the Alexandria database"}, "values": {"filled_shells": {"Zr 4d": {"electrons_per_atom": 3.1, "centre_eV": -3.58, "lower_mark_eV": -8.8, "upper_mark_eV": -1.5}, "Si 3p": {"electrons_per_atom": 2.5, "centre_eV": null, "lower_mark_eV": null, "upper_mark_eV": -1.9}, "P 3p": {"electrons_per_atom": 3.7, "centre_eV": -4.04, "lower_mark_eV": -7.6, "upper_mark_eV": -1.9}}, "states_at_the_fermi_level_per_eV_per_atom": 0.013, "mean_states_per_eV_per_atom_in_ranges_from_the_fermi_level": {"−1.5 to 0 eV": 0.16, "−0.3 to 0 eV": 0.014, "0 to 0.3 eV": 0.064, "0 to 1.5 eV": 0.37}, "shares_at_the_fermi_level_percent": {"Zr 4d": 42, "P 3p": 26, "Si 3p": 17, "the rest": 16}, "states_at_the_fermi_level_per_eV_per_atom_of_its_element": {"Zr 4d": 0.022, "Si 3p": 0.009, "P 3p": 0.007}}, "ground_state": {"method": "r²SCAN", "program": "our DFT code", "energy_above_hull_meV_per_atom": 26, "magnetic_order": "none"}, "notes_on_the_results": {"notes": ["Part of Si 3p lies far down, among the s bands, which pull its lower mark down to −12.1 eV, and can pull its centre too, which comes out at −5.65 eV, so neither is given as a value.", "Within 1.5 eV of the Fermi level the density of states, per eV and atom and averaged over about 0.1 eV, is highest (0.74) at the upper end of that range. Within 1.5 eV of the Fermi level it is lowest (0.007) at −0.05 eV.", "The remaining notes are on the crystal's structure and ground state.", "The ground state's bands, in r²SCAN, touch or overlap only slightly, and that functional can close a real gap."]}, "run_times": {"this_property": ["Our DFT code, r²SCAN single point with density of states (4 atoms, 700 k-points, 4,446-point k-mesh for the density of states): 12 s on 16 vCPUs (AMD EPYC)."]}}